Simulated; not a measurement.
{"formula": "TeI", "space_group": "P-1", "property": "Bader charges", "method": {"name": "r²SCAN+rVV10, with Bader's analysis of the density", "program": "our DFT code", "known_error": "In our tests on over 100 crystals, our DFT code's and VASP's mean charges of an element differed by 0.01 e in the median, and by about 0.3 e at most, in perchlorates, where our DFT code's match a calculation with all the electrons."}, "notes": ["Sites are numbered by element in the order of the structure's list, and are given only where an element's atoms differ by 0.05 e or more.", "A Bader charge is not an oxidation state: in a salt it's usually smaller, and in an alloy it also counts how the atoms share the space.", "Our own script averages the atoms' charges, and gives any maximum of the density on a bond between two like atoms of a non-metal or metalloid to those atoms.", "The values leave out spin–orbit coupling.", "The remaining notes are on the crystal's structure and ground state.", "A real form can lie above another if it is made at high pressure or temperature. DFT can also misrank two forms, as r²SCAN puts rutile above anatase, and hcp Co above bcc."], "caution": "The crystal's structure or ground state is in some doubt; see the notes after the results.", "values": {"mean_charges_e": {"Te": 0.27, "I": -0.27}, "charges_of_unlike_sites_e": {"Te1": 0.22, "Te2": 0.28, "Te3": 0.28, "Te4": 0.29, "I1": -0.19, "I2": -0.18, "I3": -0.36, "I4": -0.35}, "mean_basin_volumes_Å3": {"Te": 33.9, "I": 44.1}}, "structure": {"cell": {"a": 8.083, "b": 8.213, "c": 9.993, "alpha": 89.74, "beta": 103.31, "gamma": 104.44}, "sites": [["Te", "2i", 0.003, 0.4851, 0.1989], ["Te", "2i", 0.0053, 0.0093, 0.1954], ["Te", "2i", 0.2641, 0.8126, 0.8122], ["Te", "2i", 0.2715, 0.3175, 0.2886], ["I", "2i", 0.2891, 0.8185, 0.5405], ["I", "2i", 0.2896, 0.3198, 0.5682], ["I", "2i", 0.2971, 0.3121, 0.9309], ["I", "2i", 0.3017, 0.8386, 0.1742]], "relaxed_in": "r²SCAN+rVV10", "starting_structure": "a measured one from the Crystallography Open Database"}, "ground_state": {"method": "r²SCAN+rVV10", "program": "our DFT code", "energy_above_hull_meV_per_atom": 8, "magnetic_order": "none"}, "notes_on_the_results": {"notes": ["The remaining notes are on the crystal's structure and ground state.", "Another structure of this formula, a measured one (COD 1527659) in space group C2/m, lies 8 meV per atom below the crystal.", "At its size, the gap in r²SCAN+rVV10 is typically 20 to 40% too narrow, by our tests, and can be under half the real one."]}, "run_times": {"this_property": ["Our DFT code, r²SCAN+rVV10 single point with Bader charges (16 atoms, 75 k-points): 34 s on 16 vCPUs (AMD EPYC)."]}}